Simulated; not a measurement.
{"formula": "Y4Pt2Ga5", "space_group": "P2/m", "property": "relaxed structure and formation energy", "method": {"name": "r²SCAN", "program": "dft", "known_error": "On alloys and other crystals with few anions or none in our tests, it missed measured formation enthalpies by 0.05 eV per atom and volumes by 1.5% on average. Its competing phases and elements may have used any of our builds. Put on one zero, their energies agreed within 0.13 meV per atom in nine of ten, but about one magnetic run in fifty ended in another state."}, "notes": ["The values with spin–orbit coupling rest on a further run, with no atom moved. All the others leave it out.", "The hull is built from a list of measured and predicted phases of these elements, in the same method. Most of those were relaxed by a learned potential and then loosely by DFT, which in a few left the potential's cell as it was.", "In our tests the cohesive energies of 22 transition metals missed by 0.4 eV per atom on average, and a compound carries its elements' errors in proportion.", "The states at the Fermi level are averaged over about 0.1 eV.", "A label such as Y1 counts that element's sites, in the structure's order.", "The formation energy is relative to hcp Y (ferromagnetic in r²SCAN, unlike the real metal; the moments lower that metal by about 40 meV per Y atom), fcc Pt and α-Ga.", "Our list of phases has no other structure of this formula, so none was compared."], "structure": {"cell": {"a": 7.06, "b": 3.615, "c": 9.209, "beta": 94.05}, "sites": [["Y", "2m", 0.2501, 0, 0.5598], ["Y", "2m", 0.3219, 0, 0.1243], ["Pt", "2n", 0.4277, 0.5, 0.3549], ["Ga", "1b", 0, 0.5, 0], ["Ga", "2n", 0.0523, 0.5, 0.2992], ["Ga", "2n", 0.3078, 0.5, 0.8413]], "relaxed_in": "r²SCAN", "before_relaxation": {"source": "a guess, made by putting other elements into a known structure and scaling its cell", "space_group": "P2/m", "cell": {"a": 7.575, "b": 3.332, "c": 9.408, "beta": 94.09}, "sites": [["Y", "2m", 0.2899, 0, 0.5658], ["Y", "2m", 0.3092, 0, 0.1457], ["Pt", "2n", 0.4206, 0.5, 0.3603], ["Ga", "1b", 0, 0.5, 0], ["Ga", "2n", 0.0381, 0.5, 0.3308], ["Ga", "2n", 0.3446, 0.5, 0.8624]]}}, "values": {"formation_energy_eV_per_atom": -0.837, "energy_above_hull_meV_per_atom": 170, "cohesive_energy_eV_per_atom": 4.66, "band_gap_eV": 0.0, "states_at_fermi_level_per_eV_per_atom": 0.52, "unenhanced_sommerfeld_coefficient_mJ_per_K2_per_mol_of_atoms": 1.23, "density_g_per_cm3": 7.75, "volume_Å3_per_atom": 21.31, "magnetic_order": "none", "formation_energy_with_spin_orbit_eV_per_atom": -0.828, "band_gap_with_spin_orbit_eV": 0.0, "states_at_fermi_level_with_spin_orbit_per_eV_per_atom": 0.51, "dimensions_of_bonding": 3, "is_polar": false, "nearest_neighbours_Å": {"Pt–Ga": 2.66, "Ga–Ga": 2.7, "Y–Pt": 2.85}, "neighbours": {"Y1": "4 Pt (2 at 2.95 and 2 at 2.97 Å), 6 Ga (2 at 3.15, 2 at 3.16 and 2 at 3.24 Å) and 3 Y at 3.62 Å", "Y2": "2 Pt at 2.85 Å, 8 Ga at 3.06 to 3.18 Å and 3 Y (1 at 3.52 and 2 at 3.62 Å)", "Pt": "2 Ga at 2.66 and 2.69 Å, 1 Pt at 2.79 Å and 6 Y (2 at 2.85, 2 at 2.95 and 2 at 2.97 Å)", "Ga1": "4 Ga (2 at 2.70 and 2 at 2.75 Å) and 4 Y at 3.06 Å", "Ga2": "1 Pt at 2.66 Å, 2 Ga at 2.75 and 2.77 Å and 6 Y (4 at 3.15 and 2 at 3.24 Å)", "Ga3": "1 Pt at 2.69 Å, 2 Ga at 2.70 and 2.77 Å and 6 Y (2 at 3.16, 2 at 3.17 and 2 at 3.18 Å)"}, "lowest_mixture_of_other_formulas": [{"formula": "YPtGa", "space_group": "Pnma", "share_of_atoms": 0.545, "formation_energy_eV_per_atom": -1.203, "structure_is_from": "the Materials Project"}, {"formula": "YGa2", "space_group": "P6/mmm", "share_of_atoms": 0.273, "formation_energy_eV_per_atom": -0.773, "structure_is_from": "the Materials Project"}, {"formula": "YGa", "space_group": "Cmcm", "share_of_atoms": 0.182, "formation_energy_eV_per_atom": -0.764, "structure_is_from": "the Materials Project"}], "energy_above_that_mixture_meV_per_atom": 170}, "notes_on_the_results": {"notes": ["DFT reaches this structure both by itself and after a learned potential has taken the relaxation's first steps. No distortion of lower symmetry was looked for, except any that an order of spins or orbitals brings, so the crystal may be unstable against one.", "No lower state came from starting with parallel or opposed spins."]}, "run_times": {"relaxation_and_ground_state": ["The learned potential PET-MAD, first guess at the structure, which DFT may not use (11 atoms): 18 s on 4 vCPUs (AMD EPYC).", "r²SCAN single point, 4 runs (11 atoms): from 13 s (144 k-points, light settings) to 21 s (48 k-points, spin-polarised) on 4 vCPUs (AMD EPYC), summing to 69 s.", "r²SCAN single point, 9 runs: from 5 s (11 atoms, 140 k-points, spin-polarised, light settings) to 23 s (22 atoms, 72 k-points, spin-polarised, light settings) on 16 vCPUs (AMD EPYC), summing to 1.9 min.", "r²SCAN relaxation, 4 runs (11 atoms): from 7 s (72 k-points, 3 steps) to 26 s (378 k-points, 6 steps) on 16 vCPUs (AMD EPYC), summing to 57 s.", "r²SCAN single point with band energies (11 atoms, 192 k-points, bands at 274 k-points): 12 s on 16 vCPUs (AMD EPYC).", "r²SCAN single point with density of states (11 atoms, 80 k-points, 640-point k-mesh for the density of states): 9 s on 16 vCPUs (AMD EPYC).", "r²SCAN+SOC single point with density of states (11 atoms, 80 k-points, 640-point k-mesh for the density of states): 42 s on 16 vCPUs (AMD EPYC).", "Together these used 68 vCPU-minutes."]}}